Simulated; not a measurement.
{"formula": "SrCo2Zn3", "space_group": "P6/mmm", "property": "magnetic ground state among collinear orders", "method": {"name": "r²SCAN", "program": "dft", "known_error": "On metals of V to Ni other than oxides and halides in our tests, it told rightly whether a magnet has a net moment or is an antiferromagnet in 82 of 96, made strong magnets' net moments 14% too large on average, and gave moments to 13 of 22 that have no magnetic order. Its competing phases and elements may have used any of our builds. Put on one zero, their energies agreed within 0.13 meV per atom in nine of ten, but about one magnetic run in fifty ended in another state."}, "notes": ["The moments are spins alone, and a site's is that within a sphere whose radius is about 0.4 of its atom's shortest bond.", "r²SCAN puts the magnetic metals Cr, Fe and Co too low in energy beside many of their compounds, so one that has been made can seem unstable, most of all where that element is among its competing phases.", "Plain r²SCAN's moments in the antiferromagnetic metals that we tested were about right where the measured ones are large, but 1 to 2 μB too high where those are about 2 μB or less. Plain r²SCAN also gives moments, small or large, to many metals that have no magnetic order."], "caution": "Some of these results are doubtful; see the notes after them.", "values": {"magnetic_order": "antiferromagnetic", "kind_of_order_is_decided_in_this_method": false, "net_moment_μB_per_formula_unit": 0.0, "site_moments_μB": {"Co": [1.66, -1.66], "Zn": [0.03, -0.03, 0.0]}, "list_of_orders_from_another_structure_or_filling": [{"order": "the ground state's order (spins opposed in 2/3 of the Co–Co pairs at 3.19 Å and none at 3.83 Å)", "energy_meV_per_magnetic_atom": -72}, {"order": "spins opposed in 1/3 of the Co–Co pairs at 3.19 Å and none at 3.83 Å", "energy_meV_per_magnetic_atom": -44}, {"order": "spins opposed in 2/3 of the Co–Co pairs at 3.19 Å and all at 3.83 Å", "energy_meV_per_magnetic_atom": -31}, {"order": "spins opposed in 1/3 of the Co–Co pairs at 3.19 Å and all at 3.83 Å", "energy_meV_per_magnetic_atom": -25}, {"order": "parallel spins", "energy_meV_per_magnetic_atom": 0}, {"order": "spins opposed in all of the Co–Co pairs at 3.19 Å and none at 3.83 Å", "energy_meV_per_magnetic_atom": 57}]}, "structure": {"cell": {"a": 5.542, "c": 3.865}, "sites": [["Sr", "1a", 0, 0, 0], ["Co", "2c", "1/3", "2/3", 0], ["Zn", "3g", 0.5, 0, 0.5]], "relaxed_in": "r²SCAN", "starting_structure": "a calculated one from the Alexandria database"}, "ground_state": {"method": "r²SCAN", "program": "dft", "energy_above_hull_meV_per_atom": 166}, "notes_on_the_results": {"notes": ["By their coarse meshes of k-points, the list's energies can be several meV off.", "The magnetic order is undecided, since the lowest states are too close to rank with confidence. One of them has a net moment of 2.8 μB per formula unit, and the values are for another. Spins are opposed in 2/3 of the Co–Co pairs at 3.20 Å and in none at 3.86 Å. The spins form alternating (110) layers, 2.8 Å apart.", "This is the lowest state found from nine collinear starts. The list's distances and energies, per Co, are from rougher runs with fewer k-points, on the structure to which parallel spins first relaxed. With the two compared states relaxed and with the full k-points, this state lies 0.4 meV per Co below parallel spins. The list leaves out further states, from +13.7 up.", "Parallel spins gain 74 meV per Co by a distortion that changes the crystal's symmetry, to which an opposed order led, and the comparison allows for that.", "In its magnetic order, a distortion strains the crystal by up to 0.9% and shifts atoms by up to 0.03 Å, which is averaged out in the structure that is given.", "The list is from before parallel spins gained 74 meV per Co, so its differences hold much of that gain, and aren't couplings of the spins."]}}